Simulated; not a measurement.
{"formula": "KMgPu2Cl8", "space_group": "P2/m", "property": "magnetic ground state among collinear orders", "method": {"name": "r²SCAN+rVV10", "program": "dft", "known_error": "On compounds of Ce, Yb and the actinides in our tests, it told rightly whether a magnet has a net moment or is an antiferromagnet in 29 of 41, and gave moments to 30 of 43 that have no magnetic order."}, "notes": ["The moments are spins alone, and a site's is that within a sphere whose radius is about 0.4 of its atom's shortest bond.", "The values with spin–orbit coupling rest on a further run, with no atom moved and the spins started along c. All the others leave it out. A small change in an actinide's spin doesn't show that the coupling matters little.", "The polarisation is averaged over about 0.1 eV.", "A partly filled 5f shell has several states in r²SCAN, and a calculation can end in one that is up to 0.1 eV per atom above the lowest, with another gap and another ranking of the magnetic orders. In our tests, r²SCAN's volumes for metals with moments on plutonium ran from 6% too small to 10% too large. In our tests, r²SCAN put plutonium's dihalides, Pu₂Cl₅ and Pu₂Br₅ 50 to 150 meV per atom below mixtures of the metal and the trihalide. That is doubtful, since a study of the phase diagram of Pu and PuCl₃ found no lower chloride (Los Alamos report LADC-5728).", "The moments on plutonium are the spins alone, without the orbital moment, which opposes the spin and is usually as large or larger. The real moments on plutonium, and their order, may be quite different, and in many such metals they vanish. With five 5f electrons plutonium's real moment is about 1 μB at most, and with six it is zero, so a larger spin here doesn't mean a larger real moment.", "Without a U, r²SCAN+rVV10 can turn an insulating oxide or halide with moments into a metal.", "r²SCAN+rVV10 can give a metal moments that are too large, or that the real one lacks, and can choose the wrong order."], "caution": "Some of these results are doubtful; see the notes after them.", "values": {"magnetic_order": "ferromagnetic", "kind_of_order_is_decided_in_this_method": false, "net_moment_μB_per_formula_unit": 11.0, "magnetisation_T": 0.38, "site_moments_μB": {"Pu": 5.1}, "spin_polarisation_at_fermi_level_percent": 100, "whole_band_gap_of_the_insulating_spin_eV": 5.88, "with_spin_orbit": {"sizes_of_spin_moments_μB": {"Pu": 4.94}, "net_spin_moment_μB_per_formula_unit": 10.72}, "without_it_on_the_same_k_points": {"sizes_of_spin_moments_μB": {"Pu": 5.1}, "net_spin_moment_μB_per_formula_unit": 11.0}, "list_of_orders": [{"order": "parallel spins", "energy_meV_per_magnetic_atom": 0}, {"order": "spins opposed in none of the Pu–Pu pairs at 4.15 Å, all at 6.24 Å and none at 6.38 Å", "energy_meV_per_magnetic_atom": 0.2}, {"order": "spins opposed in none of the Pu–Pu pairs at 4.15 Å, none at 6.24 Å and all at 6.38 Å", "energy_meV_per_magnetic_atom": 0.6}, {"order": "spins opposed in none of the Pu–Pu pairs at 4.15 Å, all at 6.24 Å and all at 6.38 Å", "energy_meV_per_magnetic_atom": 0.8}, {"order": "spins opposed in all of the Pu–Pu pairs at 4.15 Å, none at 6.24 Å and none at 6.38 Å", "energy_meV_per_magnetic_atom": 8.6}]}, "structure": {"cell": {"a": 6.243, "b": 8.581, "c": 6.376, "beta": 91.34}, "sites": [["K", "1a", 0, 0, 0], ["Mg", "1b", 0, 0.5, 0], ["Pu", "2l", 0.5, 0.2581, 0.5], ["Cl", "2m", 0.2599, 0, 0.6183], ["Cl", "2n", 0.2439, 0.5, 0.6685], ["Cl", "4o", 0.2342, 0.2914, 0.1485]], "relaxed_in": "r²SCAN+rVV10", "starting_structure": "a calculated one from the Alexandria database"}, "ground_state": {"method": "r²SCAN+rVV10", "program": "dft", "energy_above_hull_meV_per_atom": 91}, "notes_on_the_results": {"notes": ["By their coarse meshes of k-points, the list's energies can be several meV off.", "The magnetic order is undecided, since the lowest states are too close to rank with confidence. One of them has opposed spins and no net moment, and the values are for another.", "This is the lowest state found from 16 collinear starts. The list's distances and energies, per Pu, are from rougher runs with fewer k-points, on the structure relaxed from parallel spins. With the full k-points, and relaxed only where that promised a gain, the best other state lies 0.3 meV per Pu higher. The list leaves out further states, from +8.7 up.", "The ground state's Fermi level lies about 0.1 eV above a gap of about 0.4 eV, with 1 electron between them for every 12 atoms. It is a half-metal, with its gap in the minority spin. DFT can miss strong correlation in the 5f bands of plutonium, so the real states at the Fermi level may be quite different.", "Spin–orbit coupling takes the ground state's density of states at the Fermi level from 0.44 to 0.63 per eV per atom. So large a change may come from a sharp peak, and is then unreliable."]}}